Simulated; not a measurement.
{"formula": "TiRuTe", "space_group": "F-43m", "property": "Bader charges", "method": {"name": "r²SCAN, with Bader's analysis of the density", "program": "our DFT code", "known_error": "In our tests on over 100 crystals, our DFT code's and VASP's mean charges of an element differed by 0.01 e in the median, and by about 0.3 e at most, in perchlorates, where our DFT code's match a calculation with all the electrons."}, "notes": ["A Bader charge is not an oxidation state: in a salt it's usually smaller, and in an alloy it also counts how the atoms share the space.", "Our own script averages the atoms' charges, and gives any maximum of the density on a bond between two like atoms of a non-metal or metalloid to those atoms.", "The values leave out spin–orbit coupling."], "caution": "The crystal's structure or ground state is in some doubt; see the notes after the results.", "structure": {"cell": {"a": 6.103}, "sites": [["Ti", "4a", 0, 0, 0], ["Ru", "4c", 0.25, 0.25, 0.25], ["Te", "4b", 0.5, 0.5, 0.5]], "relaxed_in": "r²SCAN", "starting_structure": "a calculated one from the Open Quantum Materials Database"}, "values": {"mean_charges_e": {"Ti": 1.39, "Ru": -1.02, "Te": -0.37}, "mean_basin_volumes_Å3": {"Ti": 11.1, "Ru": 20.4, "Te": 25.3}}, "ground_state": {"method": "r²SCAN", "program": "our DFT code", "energy_above_hull_meV_per_atom": 40, "magnetic_order": "none"}, "notes_on_the_results": {"notes": ["The remaining notes are on the crystal's structure and ground state.", "Without spin–orbit coupling, a narrow gap in r²SCAN of a compound of Sb, Te, Hg or Tl can be too wide as well as too narrow."]}, "run_times": {"this_property": ["Our DFT code, r²SCAN single point with Bader charges (3 atoms, 9×9×9 k-mesh): 5 s on 4 vCPUs (AMD EPYC)."]}}